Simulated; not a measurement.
{"formula": "BiCO3", "space_group": "R-3m", "property": "band gap", "method": {"name": "HSE06, without phonons or spin–orbit coupling, but for the values that name the coupling", "program": "dft", "known_error": "In our tests on 56 compounds of Tl, Pb or Bi, HSE06 without spin–orbit coupling missed the measured gap by 0.5 eV on average, and was usually too wide."}, "notes": ["The change that spin–orbit coupling makes to the gap is from HSE06 made self-consistent with it.", "In our tests on 16 gaps under 4 eV, HSE06 with the coupling was 0.2 eV narrower than measured on average, and it can be 1 eV narrower in an ionic crystal.", "Coordinates of k are in the reciprocal axes of the conventional cell."], "structure": {"cell": {"a": 5.049, "c": 18.066}, "sites": [["Bi", "6c", 0, 0, 0.0857], ["C", "6c", 0, 0, 0.4153], ["O", "18h", 0.1467, 0.8533, 0.4157]], "relaxed_in": "r²SCAN+rVV10", "starting_structure": "a calculated one from the Alexandria database"}, "values": {"band_gap_eV": 2.44, "gap_type": "indirect", "valence_top_at": "zone-boundary point k = (0, 0, 1.5)", "conduction_bottom_at": "zone-boundary point k = (0.5, 0, 0.5)", "least_direct_gap_eV": 2.63, "least_direct_gap_at": "zone-boundary point k = (0, 0, 1.5)", "band_gap_with_spin_orbit_eV": 2.02, "least_direct_gap_with_spin_orbit_eV": 2.23}, "ground_state": {"method": "r²SCAN+rVV10", "program": "dft", "energy_above_hull_meV_per_atom": 63, "band_gap_eV": 2.04, "band_gap_with_spin_orbit_eV": 1.65, "magnetic_order": "none"}, "notes_on_the_results": {"notes": ["The remaining notes are on the crystal's structure and ground state.", "The crystal's relaxation began in space group C2/m with 10 atoms in the primitive cell, and ended within 0.03 Å of the higher symmetry of space group R-3m."]}, "run_times": {"this_property": ["HSE06 single point with band energies, 2 runs (10 atoms): 7 s (30 k-points, bands at 1 k-point) and 16 s (75 k-points, bands at 5 k-points) on 16 vCPUs (AMD EPYC).", "HSE06+SOC single point with band energies (10 atoms, 30 k-points, bands at 1 k-point): 96 s on 16 vCPUs (Intel Xeon).", "Together these used 32 vCPU-minutes."]}}